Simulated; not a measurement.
{"formula": "C15H20O2", "space_group": "Cc", "property": "Bader charges", "method": {"name": "r²SCAN+rVV10, with Bader's analysis of the density", "program": "our DFT code", "known_error": "In our tests on over 100 crystals, our DFT code's and VASP's mean charges of an element differed by 0.01 e in the median, and by about 0.3 e at most, in perchlorates, where our DFT code's match a calculation with all the electrons."}, "notes": ["Sites are numbered by element in the order of the structure's list, and are given only where an element's atoms differ by 0.05 e or more.", "A Bader charge is not an oxidation state: in a salt it's usually smaller, and in an alloy it also counts how the atoms share the space.", "Our own script averages the atoms' charges, and gives any maximum of the density on a bond between two like atoms of a non-metal or metalloid to those atoms.", "The remaining notes are on the crystal's structure and ground state.", "In a crystal of molecules, the gap in r²SCAN+rVV10 was typically 35 to 45% narrower than by G₀W₀ in our tests."], "values": {"mean_charges_e": {"C": 0.11, "H": 0.03, "O": -1.2}, "charges_of_unlike_sites_e": {"C1": 0.0, "C2": -0.01, "C3": -0.01, "C4": -0.03, "C5": -0.04, "C6": -0.04, "C7": -0.01, "C8": -0.02, "C9": -0.03, "C10": 1.02, "C11": 0.01, "C12": 1.02, "C13": -0.07, "C14": -0.06, "C15": -0.01, "H1": 0.04, "H2": 0.02, "H3": 0.05, "H4": 0.02, "H5": 0.02, "H6": 0.02, "H7": 0.03, "H8": 0.08, "H9": 0.01, "H10": 0.05, "H11": 0.05, "H12": 0.07, "H13": 0.02, "H14": 0.02, "H15": 0.01, "H16": 0.01, "H17": 0.05, "H18": 0.07, "H19": 0.02, "H20": 0.06}, "mean_basin_volumes_Å3": {"C": 9.5, "H": 6.8, "O": 17.8}}, "structure": {"cell": {"a": 7.73, "b": 21.056, "c": 8.584, "beta": 111.99}, "sites": [["C", "4a", 0, 0.0215, 0], ["C", "4a", 0.005, 0.2584, 0.1763], ["C", "4a", 0.0368, 0.3894, 0.659], ["C", "4a", 0.072, 0.4313, 0.081], ["C", "4a", 0.0755, 0.3135, 0.1327], ["C", "4a", 0.084, 0.0431, 0.4942], ["C", "4a", 0.095, 0.1727, 0.7654], ["C", "4a", 0.1079, 0.1967, 0.1956], ["C", "4a", 0.1102, 0.3289, 0.6101], ["C", "4a", 0.2362, 0.0616, 0.6565], ["C", "4a", 0.2536, 0.179, 0.7056], ["C", "4a", 0.2635, 0.2971, 0.7521], ["C", "4a", 0.3283, 0.1247, 0.6606], ["C", "4a", 0.3412, 0.2373, 0.7091], ["C", "4a", 0.4896, 0.1277, 0.6235], ["H", "4a", -0.0137, 0.1412, 0.6851], ["H", "4a", 0.0169, 0.1579, 0.1268], ["H", "4a", 0.001, 0.2931, 0.5543], ["H", "4a", 0.0303, 0.2182, 0.7715], ["H", "4a", 0.11, 0.0572, 0.0447], ["H", "4a", 0.1113, 0.4649, 0.1856], ["H", "4a", 0.1463, 0.1524, 0.8918], ["H", "4a", 0.1452, 0.0443, 0.3977], ["H", "4a", 0.151, 0.4224, 0.7209], ["H", "4a", 0.1676, 0.1824, 0.3278], ["H", "4a", 0.1642, 0.3372, 0.5102], ["H", "4a", 0.2002, 0.3107, 0.1037], ["H", "4a", 0.1953, 0.4197, 0.0538], ["H", "4a", 0.2215, 0.201, 0.1503], ["H", "4a", 0.4037, 0.4643, 0.3754], ["H", "4a", 0.4244, 0.4783, 0.5851], ["H", "4a", 0.438, 0.087, 0.0483], ["H", "4a", 0.4737, 0.0438, 0.4722], ["H", "4a", 0.4689, 0.1203, 0.2474], ["H", "4a", 0.4802, 0.4185, 0.9592], ["O", "4a", 0.2866, 0.0274, 0.78], ["O", "4a", 0.3268, 0.3188, 0.894]], "relaxed_in": "r²SCAN+rVV10", "starting_structure": "a measured one from the Crystallography Open Database"}, "ground_state": {"method": "r²SCAN+rVV10", "program": "our DFT code", "energy_above_hull_meV_per_atom": 126, "magnetic_order": "none"}, "notes_on_the_results": {"notes": ["The basins leave out 3% of the cell, where the density is under 0.001 electrons per bohr³.", "The remaining notes are on the crystal's structure and ground state.", "Its volume ends 6% smaller than in the measured structure from which it began. The calculation leaves out thermal and zero-point expansion."]}, "run_times": {"this_property": ["Our DFT code, r²SCAN+rVV10 single point with Bader charges (74 atoms, 60 k-points): 37 s on 16 vCPUs (AMD EPYC)."]}}